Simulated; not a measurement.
{"formula": "BaBiO3", "space_group": "C2/m", "property": "spin–orbit splittings at the band edges", "method": {"name": "r²SCAN with spin–orbit coupling", "program": "dft", "known_error": "In our tests on 11 semiconductors with no atom heavier than tellurium, r²SCAN's split-off energies were typically 5% under the measured ones (in Carrier and Wei, arXiv:cond-mat/0403409), while its gaps are usually too narrow, and its spin splittings have had only one test against measurement (Sakano et al., arXiv:1205.3005)."}, "notes": ["The bands, and so the gap, were made self-consistent with spin–orbit coupling, with no atom moved.", "The crystal has an inversion, which with time reversal keeps every level twofold, so no band's spins are split.", "Coordinates of k are in the reciprocal axes of the conventional cell."], "caution": "Some of these results are doubtful; see the notes after them.", "structure": {"cell": {"a": 10.641, "b": 6.15, "c": 6.207, "beta": 125.33}, "sites": [["Ba", "4i", 0.2489, 0, 0.7425], ["Bi", "2a", 0, 0, 0], ["Bi", "2d", 0, 0.5, 0.5], ["O", "4i", 0.2606, 0, 0.1886], ["O", "8j", 0.0396, 0.2577, 0.3011]], "relaxed_in": "r²SCAN", "starting_structure": "a calculated one from the Open Quantum Materials Database"}, "values": {"r²SCAN_gap_without_the_coupling_eV": 0.29, "r²SCAN_gap_with_the_coupling_eV": 0.22, "valence_top_at": "near k = (0.01, 0.49, −0.5)", "conduction_bottom_at": "zone-boundary point k = (0, 0, 0.5)", "valence_spin_splitting_meV": 0, "valence_spin_splitting_coefficient_α_eV_Å": 0, "conduction_spin_splitting_meV": 0, "conduction_spin_splitting_coefficient_α_eV_Å": 0}, "ground_state": {"method": "r²SCAN", "program": "dft", "energy_above_hull_meV_per_atom": 0, "magnetic_order": "none"}, "notes_on_the_results": {"notes": ["In so narrow a gap the coupling may have inverted the bands, which this calculation doesn't check.", "Without the coupling, neither edge is a threefold level that lies clear of the other bands, so no split-off energy is given.", "The remaining notes are on the crystal's structure and ground state.", "The crystal's relaxation began in space group P-1 with 10 atoms in the primitive cell, and ended within 0.03 Å of the higher symmetry of space group C2/m.", "In r²SCAN, a gap as narrow as this crystal's is often half the real one, or less."]}, "run_times": {"this_property": ["r²SCAN+SOC single point with band energies (10 atoms, 108 k-points, with a search for the band edges over many further k-points): 31 s on 16 vCPUs (AMD EPYC)."]}}